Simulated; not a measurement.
{"formula": "Na2MnSe3", "space_group": "C2/m", "property": "refractive index and optical absorption", "method": {"name": "r²SCAN by independent particles, moved to HSE06's gap, without excitons, local fields, phonons or spin–orbit coupling", "program": "dft", "known_error": "We have no test on magnets, and in our tests on 54 other crystals with direct gaps over 1.2 eV, it missed the refractive index measured below the gap by 3% on average."}, "notes": ["In a magnet one shift for all transitions is crude, and those within an ion's own shell, which colour many such crystals, are missing.", "The onsets share the error of HSE06's gap. In our tests on 44 magnetic insulators of 3d metals, HSE06 missed the measured gap, mostly an edge of absorption, by 0.7 eV on average, and was usually too wide.", "Coordinates of k are in the reciprocal axes of the conventional cell.", "The remaining notes are on the crystal's structure and ground state.", "r²SCAN can choose the wrong magnetic order, or give one to a crystal that really has none."], "caution": "The crystal's structure or ground state is in some doubt; see the notes after the results.", "values": {"refractive_index_at_long_wavelengths": 3.44, "electronic_permittivity": 11.8, "refractive_index_at_589_nm": 2.55, "refractive_index_at_589_nm_by_polarisation": {"along b": 2.44, "along a": 2.55, "perpendicular to the ab plane": 2.78}, "birefringence_at_long_wavelengths": 0.672, "birefringence_at_589_nm": 0.343, "abbe_number": null, "onset_of_direct_absorption_at_1_per_μm_eV": 1.07, "onset_above_band_gap_eV": 0.36, "onset_of_direct_absorption_at_10_per_μm_eV": 1.23, "direct_absorption_at_589_nm_per_μm": 36, "efficiency_of_an_ideal_solar_cell_0.5_μm_thick_by_direct_absorption_percent": 17.8}, "structure": {"cell": {"a": 6.692, "b": 11.614, "c": 7.17, "beta": 108.77}, "sites": [["Na", "2a", 0, 0, 0], ["Na", "2d", 0, 0.5, 0.5], ["Na", "4g", 0, 0.3466, 0], ["Mn", "4h", 0, 0.1677, 0.5], ["Se", "4i", 0.1944, 0, 0.7067], ["Se", "8j", 0.24, 0.1896, 0.2938]], "relaxed_in": "r²SCAN", "starting_structure": "a calculated one from the Alexandria database"}, "ground_state": {"method": "r²SCAN", "program": "dft", "energy_above_hull_meV_per_atom": 13, "magnetic_order": "antiferromagnetic"}, "notes_on_the_results": {"notes": ["Every transition is moved up by 0.22 eV, which makes the least direct gap 1.04 eV, as in HSE06. The band gap in HSE06 is 0.71 eV, and without phonons nothing is absorbed between the two.", "The transition across r²SCAN's least direct gap, at the zone-boundary point k = (0.5, 0.5, 0), is weak: its Kane energy 2|p|²/m is 0.24 eV, as a mean over polarisations. No transition at that point up to 3.0 eV higher has a mean Kane energy of 1 eV.", "The polarisations' onsets lie close together: their spread, from where one reaches 1 per μm to where all do, is 0.07 eV.", "Up to 8 eV, the mean ε₂, smoothed by 0.1 eV, has peaks of 17 at 1.4 eV and 8.9 at 3.1 eV.", "Light of 589 nm lies above the direct gap, so the index there is the real part of a complex one, which we haven't tested and which can change fast with the wavelength. The mean index doesn't rise from 656 nm to 486, where it is 2.80 and 2.14, so it has no Abbe number.", "Sunlight (AM1.5G) offers 60.0 mA/cm² above the band gap of 0.71 eV, of which a film 500 nm thick on a mirror, with no reflection at its front, absorbs 45.1 by direct transitions. With only the radiative loss of a perfect absorber with that gap, a film's efficiency would be 17.8%.", "The remaining notes are on the crystal's structure and ground state.", "Without a U, the gap in r²SCAN of a compound with moments on an open d shell can be several times too narrow."]}, "run_times": {"this_property": ["HSE06 single point with band energies, 2 runs (12 atoms, 3×3×3 k-mesh, bands at 8 k-points, spin-polarised): 1.8 to 2.3 min each on 16 vCPUs (Intel Xeon).", "PBEsol+U single point, 6 runs (12 atoms, 12 k-points, spin-polarised): 15 to 24 s each on 4 vCPUs (Intel Xeon), summing to 1.9 min.", "PBEsol+U search for the lowest filling of the orbitals (12 atoms, 12 k-points, spin-polarised, light settings): 15 s on 4 vCPUs (Intel Xeon).", "r²SCAN single point with independent-particle optics (12 atoms, 160 k-points, 80-point k-mesh for the optics, 141 bands, k·p interpolation between the k-points, spin-polarised): 86 s on 16 vCPUs (Intel Xeon).", "r²SCAN single point with independent-particle optics (12 atoms, 160 k-points, 1 k-point for the optics, 28 empty bands, spin-polarised): 82 s on 16 vCPUs (Intel Xeon).", "Together these used 2.0 vCPU-hours."]}}